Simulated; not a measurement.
{"formula": "Ba2Pt6GaAs", "space_group": "R-3m", "property": "optical response and colour of a metal", "method": {"name": "r²SCAN", "program": "dft", "known_error": "In our tests on 21 metals, its reflectance near 633 nm missed the measured one by 4 percentage points in the median, but by 19 to 28 in copper, TiN and AuAl₂, and in an earlier test by 38 in VN."}, "notes": ["The spectrum is that of independent particles, without local fields or spin–orbit coupling. The free electrons' damping isn't calculated, but taken as 0.1 eV. The transitions between bands are smeared by 0.1 eV, and their lifetimes, which would smooth peaks and dips, are left out.", "A reflectance is a flat surface's at normal incidence, and the colour is that of its mirror reflection in daylight. They and ε are means over polarisations. The film is free-standing and has that mean ε, and the sunlight is AM1.5G. The sphere is far smaller than the wavelength, and a value for a range is a mean over photon energy.", "The lowest plasmon is taken as the first energy at which ε₁ rises through zero with an ε₂ under 2, or under 5 if that zero is sharp. The strongest peak of energy loss can lie far higher. Over 8 eV ε₁ often grazes zero, so the plasmon can be many eV wide, and another zero could have counted. Its energy hasn't been tested against measurement."], "structure": {"cell": {"a": 6.691, "c": 16.932}, "sites": [["Ba", "6c", 0, 0, 0.2897], ["Pt", "18h", 0.1345, 0.8655, 0.1177], ["Ga", "3a", 0, 0, 0], ["As", "3b", 0, 0, 0.5]], "relaxed_in": "r²SCAN", "starting_structure": "a calculated one from the Alexandria database"}, "values": {"unscreened_plasma_energy_of_free_electrons_eV": 2.43, "least_unscreened_plasma_energy_over_polarisations_eV": 1.32, "polarisation_of_plasmon_and_onset": "across c", "lowest_plasmon_eV": 11.43, "interband_onset_eV": null, "reflectance_percent": {"450 nm": 50, "550 nm": 48, "633 nm": 49, "650 nm": 49}, "permittivity_at_633_nm": {"ε1": 5.0, "ε2": 18}, "interband_ε2": {"0.5 eV": 61, "0.75 eV": 37, "1 eV": 21, "1.25 eV": 17, "1.5 eV": 15, "2 eV": 18, "3 eV": 13, "5 eV": 5.8}, "colour_CIELAB": {"L*": 75, "a*": 1, "b*": -1, "C*": 1}, "sunlight_absorbed_by_an_opaque_piece_percent": 48, "daylight_through_a_10_nm_film_percent": 27, "width_of_hyperbolic_range_eV": 0.0, "absorption_of_a_small_sphere_in_water_um2_per_um3": {"400 to 700 nm": 16, "700 to 1350 nm": 5.7}, "mean_interband_ε2_from_800_to_2500_nm": 28}, "ground_state": {"method": "r²SCAN", "program": "dft", "energy_above_hull_meV_per_atom": 53, "magnetic_order": "none"}, "notes_on_the_results": {"notes": ["The free electrons' plasma energy is 2.43 eV (2.8 across c and 1.3 along c). The plasmon is given for light polarised across c, where the crystal conducts best. That polarisation's ε₁ first rises through zero at 1.51 eV, but with an ε₂ of 17 that is too damped to count as a plasmon. The lowest zero that is sharp, or has little loss, is the plasmon at 11.43 eV.", "For light polarised across c, the ε₂ of the transitions between bands is already over 1 at 0.3 eV, the lowest energy that is looked at, so no onset is given. A clear window, in which it stays under 1 just above the plasmon, is looked for only where the plasmon lies under 5 eV.", "At 633 nm, depending on the polarisation, it reflects 50% across c and 47% along c, a contrast of 3 points.", "The absorption of a small sphere of it in water has no strong, clear peak between 0.5 and 5 eV, but rises to 59 μm² per μm³ by 5 eV. The sphere's plasmon needs ε₁ near −3.5 and a small ε₂.", "From 0.3 eV, the lowest energy that is looked at, to 1.51 eV, ε₁ is negative for one polarisation and positive for another, and that is the widest of several such stretches. But to count as hyperbolic it has to be larger in size than ε₂ in both, and no such range is 0.05 eV wide. Within that stretch it comes nearest at 0.88 eV, where ε is −18 + 36i across c and 9.1 + 9.7i along c."]}, "run_times": {"this_property": ["r²SCAN single point with independent-particle optics (10 atoms, 7×7×7 k-mesh, 183 bands, k·p interpolation between the k-points): 2.2 min on 4 vCPUs (AMD EPYC)."]}}